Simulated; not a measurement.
{"formula": "Cs3NpO2Cl4", "space_group": "C2/c", "property": "Bader charges", "method": {"name": "r²SCAN+U (U = 1 eV on Np), with Bader's analysis of the density", "program": "our DFT code", "known_error": "In our tests on over 100 crystals, our DFT code's and VASP's mean charges of an element differed by 0.01 e in the median, and by about 0.3 e at most, in perchlorates, where our DFT code's match a calculation with all the electrons."}, "notes": ["A Bader charge is not an oxidation state: in a salt it's usually smaller, and in an alloy it also counts how the atoms share the space.", "Our own script averages the atoms' charges, and gives any maximum of the density on a bond between two like atoms of a non-metal or metalloid to those atoms.", "The values leave out spin–orbit coupling.", "The remaining notes are on the crystal's structure and ground state.", "The ground state's moments on neptunium are the spins alone, without the orbital moments that spin–orbit coupling brings. The real moments on neptunium, and their order, may be quite different, or they may vanish.", "With spin–orbit coupling a gap in r²SCAN+U is usually too narrow, so it needn't be nearer the real one than the gap without.", "r²SCAN+U can choose the wrong magnetic order, or give one to a crystal that really has none."], "caution": "The crystal's structure or ground state is in some doubt; see the notes after the results.", "values": {"mean_charges_e": {"Cs": 0.89, "Np": 2.54, "O": -1.03, "Cl": -0.79}, "mean_basin_volumes_Å3": {"Cs": 38.8, "Np": 17.5, "O": 18.1, "Cl": 36.6}}, "structure": {"cell": {"a": 15.743, "b": 7.305, "c": 12.835, "beta": 117.74}, "sites": [["Cs", "4e", 0, 0.0799, 0.25], ["Cs", "8f", 0.1521, 0.3126, 0.6286], ["Np", "4c", 0.25, 0.25, 0], ["O", "8f", 0.198, 0.1105, 0.8671], ["Cl", "8f", 0.0956, 0.1798, 0.0443], ["Cl", "8f", 0.1559, 0.4444, 0.367]], "relaxed_in": "r²SCAN+U (U = 1 eV on Np)", "starting_structure": "a measured one from the Crystallography Open Database"}, "ground_state": {"method": "r²SCAN+U", "program": "our DFT code", "energy_above_hull_meV_per_atom": 0, "magnetic_order": "ferromagnetic", "kind_of_order_is_decided_in_this_method": false}, "notes_on_the_results": {"notes": ["The basins leave out 3% of the cell, where the density is under 0.001 electrons per bohr³.", "The remaining notes are on the crystal's structure and ground state.", "The magnetic order is undecided, since the lowest states are too close to rank with confidence. The spins lie 7.3 Å or more apart and hardly couple, so they would be paramagnetic at all but the lowest temperatures."]}, "run_times": {"this_property": ["Our DFT code, r²SCAN+U single point with Bader charges (20 atoms, 60 k-points, spin-polarised): 54 s on 16 vCPUs (AMD EPYC)."]}}